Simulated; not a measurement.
{"formula": "Cu5Mn2O10", "space_group": "P-1", "property": "orbital make-up of the electronic states", "method": {"name": "r²SCAN+U (U = 3 eV on Cu and 1.7 eV on Mn), with Löwdin's projections of the states", "program": "our DFT code", "known_error": "In our tests on eleven compounds of Cr to Ni, VASP's U, which acts on other orbitals than our DFT code's, gave the d states 1 to 9 points more of the valence edge, in one made the lowest empty state another band's, and moved the d states' centre up by up to 0.4 eV and the anion's p down by up to 0.6 in the five where those were compared, while another choice of orbitals often changes a share by 10 to 60% of itself."}, "notes": ["Our DFT code projects the states on free atoms' orbitals, made orthogonal by Löwdin's method, and our own script averages over energy, so counts and shares are approximate.", "A shell's centre is the mean energy of the middle 80% of its filled states, over all its element's atoms, and its marks are the means around their 10% and 90% points. Its count includes its share of the bonds, so a formally empty shell has one too.", "What a shell has below the lowest energy that is counted, as in the 2s bands of N, O and F, is left out, so its count can be short.", "Energies are from the valence-band top, and states are counted down to −12 eV. A shell may have gaps between its marks, so its centre is a mean and needn't be a level. Weight in a distant band can pull a mark far out, and the centre too.", "The U lowers the filled states of the shell that it acts on and raises the empty ones, so these figures depend on its size.", "The shares of the highest filled and the lowest empty state are means over any states that are degenerate with them. Those within 0.3 eV can differ, since a flatter band nearby can outweigh that state.", "The rest of the states lies in shells that aren't named, such as most elements' outer s, or in no orbital, as between the atoms. Most metals' empty p shells aren't projected on, so their neighbours' counts and shares take in part of that weight.", "The remaining notes are on the crystal's structure and ground state.", "In our tests on ten oxides and oxychlorides of divalent Cu, the gap in r²SCAN with a U missed measured ones by 0.4 eV on average, and was from 1.0 too narrow to 0.4 too wide.", "r²SCAN+U can choose the wrong magnetic order, or give one to a crystal that really has none.", "Where Cu is beyond divalent, the gap and the moments can be false: r²SCAN with a U gave both to LaCuO₃, whose films are paramagnetic metals (Wang et al., arXiv:2504.07369, 2025)."], "caution": "The crystal's structure or ground state is in some doubt; see the notes after the results.", "values": {"filled_shells": {"Cu 3d": {"electrons_per_atom": 9.2, "centre_eV": -3.5, "lower_mark_eV": -5.8, "upper_mark_eV": -1.6}, "Mn 3d": {"electrons_per_atom": 4.8, "centre_eV": -4.32, "lower_mark_eV": -6.3, "upper_mark_eV": -0.9}, "O 2p": {"electrons_per_atom": 5.0, "centre_eV": -3.47, "lower_mark_eV": -6.1, "upper_mark_eV": -0.9}}, "shares_within_0.3_eV_of_the_valence_band_top_percent": {"O 2p": 63, "Mn 3d": 17, "Cu 3d": 16, "the rest": 3}, "shares_within_0.3_eV_of_the_conduction_band_bottom_percent": {"Cu 3d": 43, "O 2p": 30, "Mn 3d": 21, "the rest": 6}, "shares_of_the_highest_filled_state_percent": {"O 2p": 66, "Mn 3d": 22, "Cu 3d": 9, "the rest": 3}, "shares_of_the_lowest_empty_state_percent": {"Cu 3d": 46, "O 2p": 27, "Mn 3d": 20, "the rest": 7}}, "structure": {"cell": {"a": 5.239, "b": 5.303, "c": 7.746, "alpha": 91.37, "beta": 97.51, "gamma": 110.73}, "sites": [["Cu", "1a", 0, 0, 0], ["Cu", "2i", 0.2417, 0.1235, 0.6442], ["Cu", "2i", 0.4259, 0.7269, 0.9274], ["Mn", "2i", 0.1401, 0.4486, 0.2931], ["O", "2i", 0.1221, 0.1644, 0.3985], ["O", "2i", 0.1596, 0.4953, 0.742], ["O", "2i", 0.2341, 0.3825, 0.094], ["O", "2i", 0.3086, 0.0344, 0.8845], ["O", "2i", 0.3836, 0.7233, 0.3887]], "relaxed_in": "r²SCAN+U (U = 3 eV on Cu and 1.7 eV on Mn)", "starting_structure": "a calculated one from the Open Quantum Materials Database"}, "ground_state": {"method": "r²SCAN+U", "program": "our DFT code", "energy_above_hull_meV_per_atom": 152, "magnetic_order": "antiferromagnetic"}, "notes_on_the_results": {"notes": ["The remaining notes are on the crystal's structure and ground state.", "The electrons with a U may settle in several states, and this is the lowest that a search found in this cell."]}, "run_times": {"this_property": ["Our DFT code, r²SCAN+U single point with density of states (34 atoms, 45 k-points, 539-point k-mesh for the density of states, spin-polarised): 3.4 min on 16 vCPUs (AMD EPYC)."]}}